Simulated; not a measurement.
{"formula": "AgBiSe2", "space_group": "R-3m", "property": "Bader charges", "method": {"name": "r²SCAN, with Bader's analysis of the density", "program": "our DFT code", "known_error": "In our tests on over 100 crystals, our DFT code's and VASP's mean charges of an element differed by 0.01 e in the median, and by about 0.3 e at most, in perchlorates, where our DFT code's match a calculation with all the electrons."}, "notes": ["A Bader charge is not an oxidation state: in a salt it's usually smaller, and in an alloy it also counts how the atoms share the space.", "Our own script averages the atoms' charges, and gives any maximum of the density on a bond between two like atoms of a non-metal or metalloid to those atoms.", "The values leave out spin–orbit coupling.", "The remaining notes are on the crystal's structure and ground state.", "A measured crystal that otherwise matches it is reported with a distortion to a lower symmetry, which the calculated one lacks.", "r²SCAN puts Cu's and Ag's filled d levels too high, so such a compound's gap is typically 0.6 to 1.1 eV too narrow, and can close.", "With spin–orbit coupling a gap in r²SCAN is usually too narrow, so it needn't be nearer the real one than the gap without."], "caution": "The crystal's structure or ground state is in some doubt; see the notes after the results.", "values": {"mean_charges_e": {"Ag": 0.41, "Bi": 1.11, "Se": -0.76}, "mean_basin_volumes_Å3": {"Ag": 19.9, "Bi": 23.8, "Se": 27.9}}, "structure": {"cell": {"a": 4.171, "c": 19.793}, "sites": [["Ag", "3a", 0, 0, 0], ["Bi", "3b", 0, 0, 0.5], ["Se", "6c", 0, 0, 0.2538]], "relaxed_in": "r²SCAN", "starting_structure": "a calculated one from the Materials Project"}, "ground_state": {"method": "r²SCAN", "program": "our DFT code", "energy_above_hull_meV_per_atom": 0, "magnetic_order": "none"}, "notes_on_the_results": {"notes": ["The remaining notes are on the crystal's structure and ground state.", "Learned potentials relaxed some other structures of this formula and put them higher, and DFT didn't calculate them, so one may still be lower."]}, "run_times": {"this_property": ["Our DFT code, r²SCAN single point with Bader charges (4 atoms, 392 k-points): 4 s on 4 vCPUs (AMD EPYC)."]}}